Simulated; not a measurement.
{"material": "amorphous SiO₂/largely crystalline HfO₂ with an oxide layer of 75% Mo and 25% Dy", "family": "dipole layers between amorphous silica and largely crystalline hafnia", "design": {"dopant": "Mo", "codopant": "Dy", "share": 25}, "added_cations_1e14_per_cm2": {"Dy": 1.81, "Mo": 5.44}, "method": "Learned potentials made this structure. NEP89 quenched the two films, and PET-MAD relaxed them, and then, with every mass set to 25 u, melted the middle of the stack at 5000 K, held it at 3200 K for 4.5 ps, cooled it to 1400 K in 9 ps and then to 100 K, and relaxed it. r²SCAN in our DFT code at 500 eV (PAW, Γ point, dipole correction) then relaxed it for up to 12 steps, towards 0.12 eV/Å. Atoms tagged 0 stayed where the potentials put them, and those tagged 2 moved as one body. The undoped stacks' and crystalline oxides' values were calculated beforehand in our DFT code, with the same PAW files. A threshold shift is the vacuum step of a blank, which is the same stack with a layer of HfO₂, less this stack's. The learned potential is poor for open 4f shells, so it melted Y in place of Dy, and only the DFT relaxation tells the two apart. There Dy is trivalent, with its 4f electrons held in the core, so their levels are left out of the gap.", "check_against_measurements": "This method missed its check: for six elements, differences between mean shifts were 0.32 V off, where 0.25 was allowed and predicting no change gives 0.44. That supports a large change's direction, and not its size. The other quantities are unchecked. Measured with Dy alone, in other stacks: about −0.25 V from a 1 nm cap, of which an unknown share reached the interface (Van Elshocht et al., Journal of Vacuum Science and Technology B 27, 209, 2009). No measured shift was compared for Mo.", "limits": "There is no silicon channel, gate metal or fixed charge, and the layer was put at the interface by hand. The potentials have no explicit long-range electrostatics. PET-MAD's energies favour large dipoles more than r²SCAN's do, so it probably exaggerates differences between layers. The slab's free faces can set its gap. The melt's height is fixed by an assumed volume for each oxide, which the added thickness mostly repeats.", "note": "This is one small glass. Its step scatters from glass to glass by 0.6 to 1.2 V, depending on the layer, so only the mean of many is a prediction. A state's shares are as our DFT code divides it among the atoms, and another division would give other shares.", "caution": "Some of these results are doubtful; see the notes after them.", "zero_of_the_shifts": "The blank only adds HfO₂ to HfO₂, which should shift nothing, yet its vacuum step lies 0.26 ± 0.05 V from that of the stack with no layer, for an unknown cause. So the zero of these shifts is unsure by about that much, and those from the blank were mostly more negative than the measured ones. This layer's mean shift is negative from the blank and positive from the stack with no layer, so the calculation doesn't show which way it moves a threshold.", "threshold_shift_of_all_cells_V": {"mean": -0.153, "standard_error": 0.077, "cells": 123, "mean_from_the_stack_with_no_layer": 0.105}, "r2SCAN": {"vacuum_step_hafnia_less_silica_eV": -1.575, "slab_gap_eV": 2.611, "highest_filled_state_shares": {"Si": 0.02, "O": 0.95, "Hf": 0.01, "Dy": 0.01, "Mo": 0.0}, "lowest_empty_state_shares": {"Si": 0.01, "O": 0.35, "Hf": 0.02, "Dy": 0.0, "Mo": 0.63}, "threshold_shift_V": 0.954, "largest_force_left_eV_per_angstrom": 0.109, "dopants": {"Dy": {"effective_coordination_number": 6.09, "oxygen_bond_angstrom": 2.272, "share_of_its_oxygens_on_Si": 0.15, "share_of_its_oxygens_on_Hf": 0.62}, "Mo": {"effective_coordination_number": 4.06, "oxygen_bond_angstrom": 1.799, "share_of_its_oxygens_on_Si": 0.16, "share_of_its_oxygens_on_Hf": 0.4}}, "Si_O_Si_bridges": 45, "oxygens_on_one_Si": 6, "O_O_bonds": 0}, "structure_from_the_learned_potentials": {"cell_angstrom": [10.5, 10.5, 31.0], "elements": "Si O O Si Si O O O O Si O O O Si O Si O Si O O O O Si O Si Si Si Si O O Si O O O Si Si Si Si O O O O Si O O O Si O O O O O O O O Si O O O O O O O O O Si O Si O Si O Si O O O Hf O O Hf O Hf Hf Hf O O Hf Hf O Hf O O O Hf O Hf O O O O O Hf Hf O O Hf O Hf O O O O O O Hf Hf O O Hf O O O O O Hf O Hf O O O Hf O Hf O O O Hf Hf O O Hf O O O O O O O O Dy O Mo O Mo O Mo Mo O O O O Mo O O O O O O O Dy O Mo O O", "tags": "01111010111010101101110001110011001101001000010100111111110111100010000121221121212121122221121111212221221111211112212212112222221221121211212111111111111111111111111111111", "positions_angstrom": [[6.169, 8.598, 8.738], [0.514, 0.06, 11.853], [9.652, 3.188, 9.909], [9.698, 10.022, 11.167], [7.758, 6.126, 12.009], [3.147, 6.063, 6.979], [1.944, 4.041, 13.822], [7.966, 6.501, 6.236], [5.432, 8.069, 10.091], [7.736, 8.618, 13.229], [0.473, 3.37, 19.937], [3.481, 0.656, 8.399], [9.043, 4.538, 17.882], [1.668, 5.991, 7.67], [6.305, 8.714, 12.504], [1.436, 3.488, 6.37], [2.339, 9.379, 13.358], [1.899, 0.222, 12.617], [7.749, 8.847, 8.93], [9.869, 1.841, 17.623], [5.107, 1.346, 10.389], [1.536, 7.538, 11.618], [9.06, 3.06, 6.716], [9.16, 4.525, 7.36], [2.323, 1.757, 8.587], [9.843, 4.086, 11.232], [5.047, 4.838, 15.099], [1.616, 6.2, 10.723], [2.502, 4.258, 5.357], [5.231, 5.897, 5.579], [8.838, 7.878, 9.6], [8.455, 4.673, 11.888], [0.892, 1.212, 9.108], [1.892, 6.64, 9.149], [5.437, 7.636, 11.658], [0.859, 2.793, 13.673], [6.396, 6.218, 6.723], [2.506, 7.832, 12.911], [6.425, 4.864, 7.66], [9.197, 1.808, 7.749], [8.188, 7.029, 13.318], [5.918, 7.503, 7.579], [6.14, 3.351, 7.083], [2.119, 2.193, 7.034], [5.834, 2.175, 8.153], [2.907, 2.706, 9.784], [3.899, 4.96, 6.007], [6.138, 6.154, 11.865], [10.445, 3.09, 5.776], [4.702, 3.563, 6.334], [2.73, 5.235, 11.46], [2.99, 0.632, 11.514], [0.232, 5.367, 10.819], [0.054, 3.115, 12.315], [5.297, 3.267, 15.408], [3.738, 1.959, 11.005], [3.865, 3.016, 12.201], [9.081, 0.694, 10.224], [7.493, 2.953, 6.201], [4.34, 5.048, 13.672], [8.208, 7.072, 10.809], [10.032, 8.792, 10.155], [1.743, 1.458, 13.637], [9.209, 6.753, 8.567], [0.376, 6.528, 6.749], [5.028, 0.92, 8.818], [8.736, 9.55, 12.378], [9.854, 1.72, 9.232], [5.696, 10.062, 8.318], [9.309, 6.097, 7.119], [1.32, 4.409, 7.73], [3.203, 4.384, 12.757], [7.401, 10.136, 23.825], [9.19, 8.42, 21.892], [2.148, 2.4, 25.591], [5.652, 3.772, 24.115], [3.835, 7.719, 17.583], [5.574, 3.541, 21.808], [3.903, 6.355, 25.218], [5.908, 6.105, 18.386], [2.151, 3.77, 24.118], [5.99, 4.873, 20.187], [9.15, 9.022, 24.118], [5.659, 8.781, 22.02], [5.654, 5.21, 25.642], [7.384, 2.054, 21.467], [0.56, 7.466, 21.503], [7.4, 7.61, 23.634], [0.403, 6.357, 25.218], [0.398, 7.609, 23.634], [9.151, 7.651, 25.591], [2.23, 6.234, 21.669], [2.157, 9.991, 20.162], [5.653, 10.46, 25.641], [2.028, 4.753, 20.234], [6.595, 1.308, 14.201], [7.208, 8.667, 19.99], [7.83, 5.875, 20.45], [2.148, 7.65, 25.593], [3.923, 5.369, 16.189], [2.15, 9.021, 24.119], [7.403, 6.356, 25.217], [3.896, 7.609, 23.635], [6.428, 5.618, 15.27], [0.401, 1.107, 25.216], [0.401, 10.134, 23.828], [0.426, 2.036, 21.491], [9.122, 1.005, 21.74], [2.287, 0.917, 21.682], [0.499, 9.96, 15.661], [0.397, 2.358, 23.632], [0.123, 5.86, 20.372], [9.325, 9.543, 17.836], [9.222, 4.433, 19.983], [7.32, 7.485, 21.544], [9.151, 10.46, 25.641], [3.895, 2.358, 23.632], [5.677, 9.999, 20.32], [0.403, 4.886, 23.828], [2.152, 10.459, 25.642], [8.339, 7.483, 16.706], [5.648, 2.401, 25.587], [2.141, 3.516, 22.01], [3.938, 7.344, 21.524], [2.154, 5.208, 25.643], [3.902, 1.107, 25.216], [9.148, 2.401, 25.587], [3.902, 4.885, 23.828], [5.649, 7.651, 25.59], [9.152, 3.772, 24.116], [5.682, 6.263, 21.713], [7.402, 1.108, 25.214], [3.9, 10.134, 23.828], [9.171, 3.549, 21.902], [0.498, 0.668, 20.008], [5.651, 9.022, 24.117], [3.861, 2.147, 21.544], [7.397, 2.361, 23.631], [5.564, 0.952, 21.765], [8.151, 5.572, 16.284], [9.152, 5.21, 25.641], [3.945, 8.77, 20.099], [7.402, 4.887, 23.826], [2.161, 8.763, 21.968], [3.99, 7.632, 12.299], [3.313, 3.122, 19.854], [6.306, 9.172, 17.392], [7.417, 3.395, 19.932], [9.133, 9.996, 20.094], [7.913, 3.314, 15.934], [4.247, 2.22, 18.251], [5.129, 3.789, 18.371], [0.621, 9.278, 17.195], [2.347, 5.507, 18.281], [7.785, 9.249, 16.606], [4.117, 6.117, 17.961], [2.159, 6.882, 14.131], [9.842, 5.241, 15.437], [7.594, 9.123, 14.762], [7.828, 0.627, 16.4], [6.66, 1.977, 15.737], [7.25, 0.72, 19.906], [2.014, 10.007, 18.037], [0.627, 8.616, 19.889], [5.498, 1.355, 17.166], [4.094, 0.798, 19.589], [4.017, 5.771, 19.992], [10.315, 2.577, 14.884], [1.512, 5.777, 15.79], [2.966, 2.298, 17.192], [9.988, 3.202, 16.63], [1.077, 3.807, 16.889], [0.883, 7.565, 16.939]]}, "structure_after_r2SCAN": {"cell_angstrom": [10.5, 10.5, 31.0], "elements": "Si O O Si Si O O O O Si O O O Si O Si O Si O O O O Si O Si Si Si Si O O Si O O O Si Si Si Si O O O O Si O O O Si O O O O O O O O Si O O O O O O O O O Si O Si O Si O Si O O O Hf O O Hf O Hf Hf Hf O O Hf Hf O Hf O O O Hf O Hf O O O O O Hf Hf O O Hf O Hf O O O O O O Hf Hf O O Hf O O O O O Hf O Hf O O O Hf O Hf O O O Hf Hf O O Hf O O O O O O O O Dy O Mo O Mo O Mo Mo O O O O Mo O O O O O O O Dy O Mo O O", "tags": "01111010111010101101110001110011001101001000010100111111110111100010000121221121212121122221121111212221221111211112212212112222221221121211212111111111111111111111111111111", "positions_angstrom": [[6.169, 8.598, 8.738], [0.514, 0.114, 11.845], [9.669, 3.183, 9.937], [9.718, 10.044, 11.143], [7.805, 6.182, 12.031], [3.147, 6.063, 6.979], [2.038, 4.111, 13.81], [7.966, 6.501, 6.236], [5.452, 8.074, 10.091], [7.755, 8.69, 13.229], [0.689, 3.725, 19.834], [3.481, 0.656, 8.399], [9.115, 4.898, 17.801], [1.668, 5.991, 7.67], [6.321, 8.754, 12.509], [1.436, 3.488, 6.37], [2.368, 9.451, 13.316], [1.903, 0.293, 12.596], [7.749, 8.847, 8.93], [9.772, 2.223, 17.723], [5.115, 1.361, 10.383], [1.533, 7.57, 11.612], [9.06, 3.06, 6.716], [9.16, 4.525, 7.36], [2.323, 1.757, 8.587], [9.857, 4.111, 11.242], [5.154, 5.024, 15.006], [1.619, 6.228, 10.722], [2.502, 4.258, 5.357], [5.231, 5.897, 5.579], [8.86, 7.898, 9.589], [8.484, 4.72, 11.915], [0.892, 1.212, 9.108], [1.892, 6.64, 9.149], [5.465, 7.67, 11.66], [0.934, 2.888, 13.688], [6.396, 6.218, 6.723], [2.529, 7.904, 12.874], [6.425, 4.864, 7.66], [9.197, 1.808, 7.749], [8.226, 7.101, 13.349], [5.918, 7.503, 7.579], [6.14, 3.351, 7.083], [2.119, 2.193, 7.034], [5.834, 2.175, 8.153], [2.924, 2.741, 9.748], [3.899, 4.96, 6.007], [6.187, 6.207, 11.883], [10.445, 3.09, 5.776], [4.702, 3.563, 6.334], [2.757, 5.284, 11.435], [2.971, 0.712, 11.479], [0.244, 5.387, 10.815], [0.082, 3.188, 12.356], [5.43, 3.458, 15.302], [3.757, 2.014, 10.979], [3.919, 3.082, 12.161], [9.067, 0.697, 10.207], [7.493, 2.953, 6.201], [4.407, 5.167, 13.593], [8.268, 7.119, 10.835], [10.059, 8.824, 10.12], [1.765, 1.523, 13.623], [9.209, 6.753, 8.567], [0.376, 6.528, 6.749], [5.028, 0.92, 8.818], [8.759, 9.581, 12.353], [9.854, 1.72, 9.232], [5.696, 10.062, 8.318], [9.309, 6.097, 7.119], [1.32, 4.409, 7.73], [3.265, 4.452, 12.725], [7.637, 10.482, 23.702], [9.424, 8.783, 21.768], [2.383, 2.747, 25.468], [5.887, 4.118, 23.992], [4.042, 8.007, 17.39], [5.798, 3.888, 21.706], [4.139, 6.702, 25.095], [6.117, 6.438, 18.261], [2.387, 4.117, 23.994], [6.211, 5.22, 20.088], [9.386, 9.368, 23.995], [5.889, 9.135, 21.886], [5.89, 5.556, 25.518], [7.605, 2.393, 21.351], [0.786, 7.823, 21.371], [7.635, 7.956, 23.511], [0.639, 6.703, 25.095], [0.634, 7.955, 23.51], [9.387, 7.998, 25.468], [2.459, 6.595, 21.535], [2.387, 10.34, 20.024], [5.889, 10.807, 25.518], [2.246, 5.095, 20.125], [6.801, 1.577, 14.062], [7.451, 9.014, 19.876], [8.047, 6.22, 20.352], [2.384, 7.997, 25.47], [4.065, 5.582, 16.11], [2.386, 9.367, 23.996], [7.639, 6.703, 25.094], [4.132, 7.955, 23.512], [6.521, 5.828, 15.182], [0.637, 1.454, 25.092], [0.637, 10.481, 23.704], [0.662, 2.383, 21.37], [9.358, 1.358, 21.615], [2.52, 1.262, 21.559], [0.664, 10.169, 15.587], [0.633, 2.705, 23.508], [0.335, 6.211, 20.266], [9.514, 9.824, 17.737], [9.433, 4.784, 19.878], [7.553, 7.838, 21.425], [9.387, 10.806, 25.518], [4.13, 2.705, 23.509], [5.91, 10.339, 20.169], [0.639, 5.232, 23.705], [2.388, 10.806, 25.519], [8.506, 7.746, 16.632], [5.884, 2.748, 25.464], [2.373, 3.868, 21.89], [4.166, 7.696, 21.394], [2.39, 5.555, 25.52], [4.137, 1.454, 25.093], [9.384, 2.748, 25.464], [4.137, 5.231, 23.705], [5.885, 7.998, 25.466], [9.387, 4.119, 23.992], [5.904, 6.62, 21.59], [7.638, 1.454, 25.091], [4.136, 10.481, 23.705], [9.395, 3.896, 21.788], [0.739, 1.024, 19.877], [5.886, 9.369, 23.994], [4.092, 2.491, 21.424], [7.632, 2.707, 23.508], [5.784, 1.291, 21.624], [8.281, 5.857, 16.154], [9.388, 5.557, 25.518], [4.179, 9.106, 19.954], [7.638, 5.234, 23.702], [2.39, 9.116, 21.83], [4.002, 7.69, 12.251], [3.541, 3.465, 19.736], [6.505, 9.496, 17.403], [7.627, 3.741, 19.839], [9.36, 10.358, 19.974], [8.028, 3.599, 15.814], [4.473, 2.554, 18.115], [5.352, 4.116, 18.254], [0.82, 9.525, 17.134], [2.559, 5.842, 18.18], [7.948, 9.519, 16.548], [4.338, 6.424, 17.83], [2.229, 6.972, 14.112], [10.012, 5.423, 15.409], [7.606, 9.282, 14.731], [8.028, 0.86, 16.238], [6.842, 2.228, 15.605], [7.483, 1.07, 19.787], [2.231, 10.31, 17.9], [0.85, 8.961, 19.742], [5.727, 1.629, 17.1], [4.302, 1.142, 19.458], [4.244, 6.117, 19.864], [10.457, 2.728, 14.964], [1.664, 5.959, 15.84], [3.203, 2.663, 17.044], [10.077, 3.488, 16.634], [1.169, 4.024, 16.994], [1.061, 7.81, 16.886]]}, "notes_on_the_results": {"known_limit": "Where our DFT code holds a lanthanide's 4f shell in the core, it uses pslibrary's PAW files with an added f projector. That projector was set by agreement with VASP, so a repeat in VASP isn't wholly independent. "}, "run_times": ["melt and quench of 2 cells with the learned potential PET-MAD, 64 runs (173 atoms): 3,286 to 8,444 s each on 4 vCPUs (AMD EPYC, Intel Xeon).", "r²SCAN relaxation in our DFT code, 126 runs (173 atoms): 131 to 970 s each on 16 vCPUs (AMD EPYC, Intel Xeon).", "HSE06 single point in our DFT code, 4 runs (173 atoms): 811 to 1,374 s each on 16 vCPUs (AMD EPYC, Intel Xeon)."]}